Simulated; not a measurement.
{"formula": "C6H18O8P2Zn", "space_group": "C2/c", "property": "band gap under pressure", "method": {"name": "r²SCAN+rVV10, from cells of slightly less and more volume with the shape and atoms relaxed, at 0 K", "program": "dft", "known_error": "In our tests of r²SCAN on nine mostly stiff crystals without moments, the gap's dE/d ln V was on average 1.0 eV from the measured one and its dE/dP 7 meV per GPa, though a soft crystal's error per GPa can be many times that."}, "notes": ["The remaining notes are on the crystal's structure and ground state.", "The gap in r²SCAN+rVV10 is typically 20 to 30% too narrow, by our tests."], "caution": "The crystal's structure or ground state is in some doubt; see the notes after the results.", "structure": {"cell": {"a": 19.58, "b": 8.103, "c": 8.14, "beta": 101.23}, "sites": [["Zn", "4e", 0, 0.0568, 0.25], ["H", "8f", 0.0394, 0.3169, 0.5225], ["H", "8f", 0.0844, 0.3799, 0.6942], ["H", "8f", 0.0903, 0.4694, 0.9871], ["H", "8f", 0.136, 0.2411, 0.3542], ["H", "8f", 0.1667, 0.0157, 0.1701], ["H", "8f", 0.1835, 0.3841, 0.2593], ["H", "8f", 0.2122, 0.1592, 0.0681], ["H", "8f", 0.2075, 0.2709, 0.6378], ["H", "8f", 0.2459, 0.0716, 0.438], ["C", "8f", 0.1693, 0.1459, 0.1359], ["C", "8f", 0.1806, 0.2534, 0.2929], ["C", "8f", 0.2464, 0.2052, 0.4165], ["P", "8f", 0.0904, 0.1909, 0.991], ["O", "8f", 0.0291, 0.1977, 0.0826], ["O", "8f", 0.0811, 0.0697, 0.8468], ["O", "8f", 0.0806, 0.3811, 0.5727], ["O", "8f", 0.0984, 0.3668, 0.9151]], "relaxed_in": "r²SCAN+rVV10", "starting_structure": "a measured one from the Crystallography Open Database"}, "values": {"gap_slope_with_pressure_meV_per_GPa": 146, "gap_slope_with_log_volume_eV": -1.67, "least_direct_gap_slope_with_log_volume_eV": -1.5, "hydrostatic_bulk_modulus_GPa": 11.4}, "ground_state": {"method": "r²SCAN+rVV10", "program": "dft", "energy_above_hull_meV_per_atom": 42, "band_gap_eV": 5.97, "magnetic_order": "none"}, "notes_on_the_results": {"notes": ["With 2% less and more volume (steps of 0.02 in ln V), and the shape and atoms relaxed, the pressure changes by +0.25 and −0.21 GPa, which is a bulk modulus of 11.4 GPa. Each 1% of volume changes a by 0.84%, b by 0.03% and c by 0.25%, and the angles too.", "The r²SCAN+rVV10 gap changes by +34 meV when squeezed and by −33 meV when stretched, so dE/d ln V is −1.67 eV and dE/dP is 146.4 meV per GPa.", "The least direct gap changes by +31 meV when squeezed and by −29 meV when stretched, so its dE/d ln V is −1.50 eV and its dE/dP is 131.7 meV per GPa.", "The remaining notes are on the crystal's structure and ground state.", "Its volume ends 6% smaller than in the measured structure from which it began."]}, "run_times": {"this_property": ["r²SCAN+rVV10 relaxation in a fixed cell, 9 runs (70 atoms, 75 k-points): from 26 s (1 step) to 84 s (8 steps) on 16 vCPUs (AMD EPYC), summing to 8.1 min.", "r²SCAN+rVV10 single point with band energies, 3 runs (70 atoms, 15 k-points, bands at 27 k-points): 15 to 17 s each on 16 vCPUs (AMD EPYC), summing to 48 s.", "Together these used 2.4 vCPU-hours."]}}